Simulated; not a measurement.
{"material": "KNbO₃/KTa₀.₇₅Sb₀.₂₅O₃ on PrScO₃(001)", "family": "junctions of perovskite oxides", "design": {"substrate": "PrScO3", "face": "001", "first": "KNbO3", "second": "KTa0.75Sb0.25O3"}, "junction": "KNbO₃/KTa₀.₇₅Sb₀.₂₅O₃ on PrScO₃(001)", "structure": "perovskite", "substrate": "PrScO₃", "face": "(001)", "method": {"program": "dft", "version": "0.2.0 for most permittivities and relaxations of superlattices", "settings": "PAW at 520 eV. Each layer is relaxed in r²SCAN as a strained bulk crystal. Its band edges are those of a dielectric-dependent hybrid, which is PBE0 with its share of exact exchange set once to the inverse of the layer's electronic permittivity in r²SCAN. r²SCAN adds the shifts from a finer k-mesh and from spin–orbit coupling. The potentials at the atoms of an r²SCAN superlattice line up the two layers, whose middles are held while the interfaces relax, and the barriers are the mean of its two interfaces'."}, "check_against_measurements": {"summary": "The barrier for holes was compared with five measured junctions (Schafranek et al., 2011; Treske et al., 2015; Baniecki et al., 2017; Kim et al., 2019; Hoffmann et al., 2026), which are too few for a verdict. Two of the five are photoemission values that their authors think 0.3 and 0.4 eV too small, and two more junctions were left out since laboratories disagree. Its mean error was 0.58 eV in a value, more than the measured values' mean size of 0.34 eV, and 0.43 eV in a change between two junctions, which beats predicting no change (0.73 eV) only through one of the five. Two barriers calculated as 1.1 eV were measured as 0.16 and 0.30 eV, and one calculated as −0.54 eV as 0.15 eV. HSE06, which hadn't been chosen beforehand, did better on the same five, with 0.37 eV in a value and 0.16 eV in a change. The barrier for electrons did worse than predicting no change, with a mean error of 1.2 eV on six junctions, whose values were derived from valence offsets and gaps, or from tunnelling fits that their authors call underestimates (Kim et al., 2017 and 2019; Cho et al., 2021). Alloys and the gaps are unchecked.", "properties": {"barrier for holes": {"bar": "missed, with too few cases, an error in a change of 0.43 eV, against a bar of 0.35 and 0.73 for predicting no change, and an error in a value of 0.58 eV, against a bar of 0.17", "least_change_taken_as_resolved": "0.75 eV"}}, "failed": {"barrier for electrons": "an error in a change of 0.83 eV, against a bar of 0.13 and 0.27 for predicting no change"}}, "warnings": "An alloy is one small ordered cell, the interfaces are undoped, and the atoms don't vibrate. Whether a layer could be grown, or would relax its strain, separate or take another structure, is untested. Each bulk layer keeps a centre of inversion, so a ferroelectric is calculated unpolarised. The superlattice's free planes can polarise. In five junctions with a titanate, barring their moves in the plane changed the r²SCAN line-up by up to 0.05 eV. Relaxed in the DFT code's r²SCAN, eleven alloys' lattice constants lay from 0.1% below to 0.8% above the interpolated ones, so an alloy's strains can be out by that much. Two B cations in equal amounts are in rock-salt order, whose gap may be far from a random alloy's. The layers share an AO plane at one interface and a BO₂ plane at the other, and the barriers are the mean of the two. Those planes leave no charge even where the cations' valences differ, so any electron gas is left out.", "definitions": "The barrier for electrons is the second layer's conduction edge less the first's, and that for holes is the first's valence edge less the second's. Of the four methods, the last is the result, and the only one that the check against measurements speaks of. The substrate only sets the lattice in the plane. Strain is positive under tension, against a lattice that in an alloy is interpolated linearly between calculated ones.", "barriers_from_the_first_layer_into_the_second_eV": {"r²SCAN": {"electrons": 0.663, "holes": 0.066}, "HSE06": {"electrons": 0.726, "holes": 0.084}, "dielectric-dependent hybrid": {"electrons": 0.831, "holes": 0.344}, "that hybrid with spin–orbit coupling": {"electrons": 0.826, "holes": 0.351}}, "calculated_alignment": "straddling (type I)", "layers": [{"material": "KNbO₃", "is_an_ordered_model_of_an_alloy": false, "strains_along_the_cell_vectors_in_the_plane_percent": [0.99, 0.99], "principal_strains_in_the_plane_percent": [0.99, 0.99], "strain_along_the_growth_percent": -0.37, "mean_bonds_A": {"Nb–O": 2.009}, "mean_B_O_B_angles_degrees": {"in the plane": 180.0, "across the plane": 180.0}, "electronic_permittivity_r2scan": 5.79, "share_of_exact_exchange": 0.173, "orbitals_of_the_edges_r2scan": {"valence": {"O 2p": 1.0}, "conduction": {"Nb 4d": 1.0}}, "gap_eV": {"r²SCAN": 1.885, "HSE06": 2.759, "dielectric-dependent hybrid": 2.859, "that hybrid with spin–orbit coupling": 2.821}, "structure_before_relaxing_A": {"symbols": ["O", "O", "O", "O", "O", "O", "O", "O", "O", "O", "O", "O", "Nb", "Nb", "Nb", "Nb", "K", "K", "K", "K"], "cell": [[5.708, 0.0, 0.0], [0.0, 5.708, 0.0], [0.0, 0.0, 7.944863]], "positions": [[1.2843, 1.5697, -0.19865], [4.1383, 1.2843, 0.19865], [1.5697, 4.4237, -0.19865], [4.4237, 4.1383, 0.19865], [0.285359, 0.0, 1.986216], [2.568641, 2.854, 1.986216], [1.2843, 1.5697, 4.171081], [4.1383, 1.2843, 3.773782], [1.5697, 4.4237, 4.171081], [4.4237, 4.1383, 3.773782], [-0.285359, 0.0, 5.958647], [3.139359, 2.854, 5.958647], [0.0, 0.0, 0.0], [2.854, 2.854, 0.0], [0.0, 0.0, 3.972431], [2.854, 2.854, 3.972431], [2.854, 0.0, 1.986216], [0.0, 2.854, 1.986216], [2.854, 0.0, 5.958647], [0.0, 2.854, 5.958647]]}, "structure_after_relaxing_A": {"symbols": ["O", "O", "O", "O", "O", "O", "O", "O", "O", "O", "O", "O", "Nb", "Nb", "Nb", "Nb", "K", "K", "K", "K"], "cell": [[5.708, 0.0, 0.0], [0.0, 5.708, 0.0], [0.0, 0.0, 7.962785]], "positions": [[1.42703, 1.426978, 7.962469], [4.28103, 1.427022, 0.000316], [1.42697, 4.280978, 7.962469], [4.28097, 4.281022, 0.000316], [0.000495, -8.2e-05, 1.990696], [2.853505, 2.853918, 1.990696], [1.42703, 1.426978, 3.981708], [4.28103, 1.427022, 3.981076], [1.42697, 4.280978, 3.981708], [4.28097, 4.281022, 3.981076], [5.707505, 8.2e-05, 5.972088], [2.854495, 2.854082, 5.972088], [-0.0, 0.0, 0.0], [2.854, 2.854, 0.0], [-0.0, -0.0, 3.981392], [2.854, 2.854, 3.981392], [2.854011, -2.2e-05, 1.990696], [-1.1e-05, 2.853978, 1.990696], [2.853989, 2.2e-05, 5.972088], [1.1e-05, 2.854022, 5.972088]]}}, {"material": "KTa₀.₇₅Sb₀.₂₅O₃", "is_an_ordered_model_of_an_alloy": true, "strains_along_the_cell_vectors_in_the_plane_percent": [1.31, 1.31], "principal_strains_in_the_plane_percent": [1.31, 1.31], "strain_along_the_growth_percent": -0.51, "mean_bonds_A": {"Ta–O": 2.005, "Sb–O": 2.009}, "mean_B_O_B_angles_degrees": {"in the plane": 180.0, "across the plane": 180.0}, "electronic_permittivity_r2scan": 4.58, "share_of_exact_exchange": 0.218, "orbitals_of_the_edges_r2scan": {"valence": {"O 2p": 1.0}, "conduction": {"Ta 5d": 1.0}}, "gap_eV": {"r²SCAN": 2.613, "HSE06": 3.568, "dielectric-dependent hybrid": 4.035, "that hybrid with spin–orbit coupling": 3.997}, "structure_before_relaxing_A": {"symbols": ["O", "O", "O", "O", "O", "O", "O", "O", "O", "O", "O", "O", "Ta", "Ta", "Ta", "Sb", "K", "K", "K", "K"], "cell": [[5.708, 0.0, 0.0], [0.0, 5.708, 0.0], [0.0, 0.0, 7.904867]], "positions": [[1.2843, 1.5697, -0.197639], [4.1383, 1.2843, 0.197639], [1.5697, 4.4237, -0.197639], [4.4237, 4.1383, 0.197639], [0.285376, 0.0, 1.976217], [2.568624, 2.854, 1.976217], [1.2843, 1.5697, 4.150072], [4.1383, 1.2843, 3.754795], [1.5697, 4.4237, 4.150072], [4.4237, 4.1383, 3.754795], [-0.285376, 0.0, 5.92865], [3.139376, 2.854, 5.92865], [0.0, 0.0, 0.0], [2.854, 2.854, 0.0], [0.0, 0.0, 3.952433], [2.854, 2.854, 3.952433], [2.854, 0.0, 1.976217], [0.0, 2.854, 1.976217], [2.854, 0.0, 5.92865], [0.0, 2.854, 5.92865]]}, "structure_after_relaxing_A": {"symbols": ["O", "O", "O", "O", "O", "O", "O", "O", "O", "O", "O", "O", "Ta", "Ta", "Ta", "Sb", "K", "K", "K", "K"], "cell": [[5.708, 0.0, 0.0], [0.0, 5.708, 0.0], [1e-06, 8e-06, 7.926153]], "positions": [[1.427341, 1.427355, 7.926135], [4.280661, 1.427349, 1.5e-05], [1.42734, 4.280659, 7.926139], [4.28066, 4.280653, 1.9e-05], [8e-06, 1e-05, 1.980882], [2.853985, 2.854009, 1.980927], [1.424311, 1.424313, 3.963097], [4.283698, 1.424321, 3.96306], [1.424303, 4.283688, 3.963094], [4.28369, 4.283696, 3.963057], [5.707994, -1e-06, 5.945271], [2.854016, 2.854, 5.945226], [-0.0, 0.0, 0.0], [2.854, 2.854, 0.0], [1e-06, 4e-06, 3.963077], [2.854001, 2.854004, 3.963077], [2.853983, 9e-06, 1.979597], [8e-06, 2.854007, 1.9796], [2.854018, -1e-06, 5.946556], [-7e-06, 2.854001, 5.946553]]}}], "superlattice": {"thicknesses_A": {"KNbO₃": 21.9, "KTa₀.₇₅Sb₀.₂₅O₃": 25.8}, "atoms_held": [1, 3, 6, 8, 11, 14, 17, 20, 23, 26, 29, 31, 34, 36, 39, 42, 45, 48, 51, 53, 56, 59, 63, 66, 70, 73, 76, 79, 82, 85, 89, 92, 95, 98, 102, 105, 108, 111, 115, 118], "structure_before_relaxing_A": {"symbols": ["O", "O", "O", "O", "O", "O", "O", "O", "O", "O", "O", "O", "O", "O", "O", "O", "O", "O", "O", "O", "O", "O", "O", "O", "O", "O", "O", "O", "O", "O", "O", "O", "O", "Nb", "Nb", "Nb", "Nb", "Nb", "Nb", "Nb", "Nb", "Nb", "Nb", "Nb", "K", "K", "K", "K", "K", "K", "K", "K", "K", "K", "K", "O", "O", "O", "O", "O", "O", "O", "O", "O", "O", "O", "O", "O", "O", "O", "O", "O", "O", "O", "O", "O", "O", "O", "O", "O", "O", "O", "O", "O", "O", "O", "O", "O", "O", "O", "O", "O", "O", "O", "Ta", "Ta", "Ta", "Ta", "Ta", "Ta", "Ta", "Ta", "Ta", "Ta", "Sb", "Sb", "Sb", "K", "K", "K", "K", "K", "K", "K", "K", "K", "K", "K", "K", "K"], "cell": [[5.708, 0.0, 0.0], [0.0, 5.708, 0.0], [3e-06, 2.6e-05, 47.657656]], "positions": [[1.427033, 1.427004, 47.65734], [1.42703, 1.426978, 7.962469], [1.42703, 1.426978, 15.925254], [4.28103, 1.427022, 7.963101], [4.28103, 1.427022, 15.925886], [1.426973, 4.281004, 47.65734], [1.42697, 4.280978, 7.962469], [1.42697, 4.280978, 15.925254], [4.28097, 4.281022, 7.963101], [4.28097, 4.281022, 15.925886], [0.000495, 5.707918, 1.990696], [0.000495, 5.707918, 9.953481], [0.000495, 5.707918, 17.916266], [2.853505, 2.853918, 1.990696], [2.853505, 2.853918, 9.953481], [2.853505, 2.853918, 17.916266], [1.42703, 1.426978, 3.981708], [1.42703, 1.426978, 11.944493], [1.42703, 1.426978, 19.907278], [4.28103, 1.427022, 3.981076], [4.28103, 1.427022, 11.943861], [4.28103, 1.427022, 19.906646], [1.42697, 4.280978, 3.981708], [1.42697, 4.280978, 11.944493], [1.42697, 4.280978, 19.907278], [4.28097, 4.281022, 3.981076], [4.28097, 4.281022, 11.943861], [4.28097, 4.281022, 19.906646], [5.707505, 8.2e-05, 5.972088], [5.707505, 8.2e-05, 13.934873], [2.854495, 2.854082, 5.972088], [2.854495, 2.854082, 13.934873], [2.854495, 2.854082, 21.897658], [0.0, 0.0, 0.0], [0.0, 5.708, 7.962785], [5.708, 5.708, 15.92557], [2.854, 2.854, 7.962785], [2.854, 2.854, 15.92557], [0.0, 5.708, 3.981392], [5.708, 5.708, 11.944177], [5.708, 5.708, 19.906962], [2.854, 2.854, 3.981392], [2.854, 2.854, 11.944177], [2.854, 2.854, 19.906962], [2.854011, 5.707978, 1.990696], [2.854011, 5.707978, 9.953481], [2.854011, 5.707978, 17.916266], [5.707989, 2.853978, 1.990696], [5.707989, 2.853978, 9.953481], [5.707989, 2.853978, 17.916266], [2.853989, 2.2e-05, 5.972088], [2.853989, 2.2e-05, 13.934873], [1.1e-05, 2.854022, 5.972088], [1.1e-05, 2.854022, 13.934873], [1.1e-05, 2.854022, 21.897658], [1.42734, 1.427349, 23.879179], [1.427341, 1.427357, 31.805332], [1.427342, 1.427365, 39.731485], [4.280661, 1.427351, 23.879212], [4.280662, 1.427359, 31.805365], [4.280663, 1.427367, 39.731518], [4.280661, 1.427349, 1.5e-05], [1.427339, 4.280653, 23.879183], [1.42734, 4.280661, 31.805336], [1.427341, 4.280669, 39.731489], [4.28066, 4.280655, 23.879216], [4.280661, 4.280663, 31.805369], [4.280662, 4.280671, 39.731522], [4.28066, 4.280653, 1.9e-05], [8e-06, 5.708012, 25.860079], [9e-06, 2e-05, 33.786232], [1e-05, 2.8e-05, 41.712385], [2.853985, 2.854011, 25.860124], [2.853986, 2.854019, 33.786277], [2.853987, 2.854027, 41.71243], [1.424311, 1.424315, 27.842294], [1.424312, 1.424323, 35.768447], [1.424313, 1.424331, 43.6946], [4.283698, 1.424323, 27.842257], [4.283699, 1.424331, 35.76841], [4.2837, 1.424339, 43.694563], [1.424303, 4.28369, 27.842291], [1.424304, 4.283698, 35.768444], [1.424305, 4.283706, 43.694597], [4.28369, 4.283698, 27.842254], [4.283691, 4.283706, 35.768407], [4.283692, 4.283714, 43.69456], [5.707993, 5.707993, 21.898315], [5.707994, 5.708001, 29.824468], [5.707995, 5.708009, 37.750621], [5.707996, 5.708017, 45.676774], [2.854016, 2.854002, 29.824423], [2.854017, 2.85401, 37.750576], [2.854018, 2.854018, 45.676729], [5.708, 5.708002, 23.879197], [5.708001, 5.70801, 31.80535], [2e-06, 5.708018, 39.731503], [2.854, 2.854002, 23.879197], [2.854001, 2.85401, 31.80535], [2.854002, 2.854018, 39.731503], [2.854, 2.854, -0.0], [5.708001, 5.708006, 27.842274], [2e-06, 5.708014, 35.768427], [3e-06, 5.708022, 43.69458], [2.854001, 2.854006, 27.842274], [2.854002, 2.854014, 35.768427], [2.854003, 2.854022, 43.69458], [2.853983, 5.708011, 25.858794], [2.853984, 1.9e-05, 33.784947], [2.853985, 2.7e-05, 41.7111], [8e-06, 2.854009, 25.858797], [9e-06, 2.854017, 33.78495], [1e-05, 2.854025, 41.711103], [2.854017, 5.707993, 21.8996], [2.854018, 5.708001, 29.825753], [2.854019, 5.708009, 37.751906], [2.85402, 5.708017, 45.678059], [5.707993, 2.854003, 29.82575], [5.707994, 2.854011, 37.751903], [5.707995, 2.854019, 45.678056]]}, "structure_after_relaxing_A": {"symbols": ["O", "O", "O", "O", "O", "O", "O", "O", "O", "O", "O", "O", "O", "O", "O", "O", "O", "O", "O", "O", "O", "O", "O", "O", "O", "O", "O", "O", "O", "O", "O", "O", "O", "Nb", "Nb", "Nb", "Nb", "Nb", "Nb", "Nb", "Nb", "Nb", "Nb", "Nb", "K", "K", "K", "K", "K", "K", "K", "K", "K", "K", "K", "O", "O", "O", "O", "O", "O", "O", "O", "O", "O", "O", "O", "O", "O", "O", "O", "O", "O", "O", "O", "O", "O", "O", "O", "O", "O", "O", "O", "O", "O", "O", "O", "O", "O", "O", "O", "O", "O", "O", "Ta", "Ta", "Ta", "Ta", "Ta", "Ta", "Ta", "Ta", "Ta", "Ta", "Sb", "Sb", "Sb", "K", "K", "K", "K", "K", "K", "K", "K", "K", "K", "K", "K", "K"], "cell": [[5.708, 0.0, 0.0], [0.0, 5.708, 0.0], [3e-06, 2.6e-05, 47.657656]], "positions": [[1.428129, 1.4281, 47.667663], [1.42703, 1.426978, 7.962469], [1.428451, 1.428399, 15.924195], [4.28103, 1.427022, 7.963101], [4.279609, 1.428443, 15.924827], [1.428069, 4.279908, 47.667663], [1.42697, 4.280978, 7.962469], [1.428391, 4.279557, 15.924195], [4.28097, 4.281022, 7.963101], [4.279549, 4.279601, 15.924827], [0.000495, 5.707918, 2.00285], [0.000495, 5.707918, 9.953481], [0.000495, 5.707918, 17.909861], [2.853505, 2.853918, 1.979763], [2.853505, 2.853918, 9.953481], [2.853505, 2.853918, 17.920347], [1.428734, 1.428682, 3.983339], [1.42703, 1.426978, 11.944493], [1.427883, 1.42783, 19.902894], [4.279326, 1.428726, 3.982707], [4.28103, 1.427022, 11.943861], [4.280177, 1.427874, 19.902262], [1.428674, 4.279274, 3.983339], [1.42697, 4.280978, 11.944493], [1.427823, 4.280125, 19.902894], [4.279266, 4.279318, 3.982707], [4.28097, 4.281022, 11.943861], [4.280117, 4.280169, 19.902262], [5.707505, 8.2e-05, 5.975378], [5.707505, 8.2e-05, 13.934873], [2.854495, 2.854082, 5.969633], [2.854495, 2.854082, 13.934873], [2.854495, 2.854082, 21.905558], [-0.0, -0.0, -0.001724], [5.708, 5.708, 7.962785], [5.708, 5.708, 15.93065], [2.854, 2.854, 7.962785], [2.854, 2.854, 15.91853], [5.708, 5.708, 3.977094], [5.708, 5.708, 11.944177], [5.708, 5.708, 19.914119], [2.854, 2.854, 3.986255], [2.854, 2.854, 11.944177], [2.854, 2.854, 19.894809], [2.854011, 5.707978, 1.99787], [2.854011, 5.707978, 9.953481], [2.854011, 5.707978, 17.913651], [5.707989, 2.853978, 1.99787], [5.707989, 2.853978, 9.953481], [5.707989, 2.853978, 17.913651], [2.853989, 2.2e-05, 5.972733], [2.853989, 2.2e-05, 13.934873], [1.1e-05, 2.854022, 5.972733], [1.1e-05, 2.854022, 13.934873], [1.1e-05, 2.854022, 21.882888], [1.426102, 1.426111, 23.873217], [1.427341, 1.427357, 31.805332], [1.42728, 1.427303, 39.731565], [4.281899, 1.426113, 23.87325], [4.280662, 1.427359, 31.805365], [4.280725, 1.427305, 39.731598], [4.279565, 1.428445, 0.010338], [1.426101, 4.281891, 23.873221], [1.42734, 4.280661, 31.805336], [1.427279, 4.280731, 39.731569], [4.281898, 4.281893, 23.873254], [4.280661, 4.280663, 31.805369], [4.280724, 4.280733, 39.731602], [4.279564, 4.279557, 0.010342], [8e-06, 5.708012, 25.856068], [9e-06, 2e-05, 33.786232], [1e-05, 2.8e-05, 41.711698], [2.853985, 2.854011, 25.86843], [2.853986, 2.854019, 33.786277], [2.853987, 2.854027, 41.713519], [1.422824, 1.422828, 27.844953], [1.424312, 1.424323, 35.768447], [1.42275, 1.422768, 43.694496], [4.285185, 1.422836, 27.844916], [4.283699, 1.424331, 35.76841], [4.285263, 1.422776, 43.694459], [1.422816, 4.285177, 27.84495], [1.424304, 4.283698, 35.768444], [1.422742, 4.285269, 43.694493], [4.285177, 4.285185, 27.844913], [4.283691, 4.283706, 35.768407], [4.285255, 4.285277, 43.694456], [5.707993, 5.707993, 21.884093], [5.707994, 5.708001, 29.825754], [5.707995, 5.708009, 37.750621], [5.707996, 5.708017, 45.683645], [2.854016, 2.854002, 29.824679], [2.854017, 2.85401, 37.750576], [2.854018, 2.854018, 45.670949], [5.708, 5.708002, 23.885758], [5.708001, 5.70801, 31.80535], [5.708002, 5.708018, 39.729869], [2.854, 2.854002, 23.873013], [2.854001, 2.85401, 31.80535], [2.854002, 2.854018, 39.732395], [2.854, 2.854, 0.009481], [5.708001, 5.708006, 27.846953], [5.708002, 5.708014, 35.768427], [3e-06, 5.708022, 43.690114], [2.854001, 2.854006, 27.842068], [2.854002, 2.854014, 35.768427], [2.854003, 2.854022, 43.697315], [2.853983, 5.708011, 25.858672], [2.853984, 1.9e-05, 33.784947], [2.853985, 2.7e-05, 41.711943], [8e-06, 2.854009, 25.858675], [9e-06, 2.854017, 33.78495], [1e-05, 2.854025, 41.711946], [2.854017, 5.707993, 21.88483], [2.854018, 5.708001, 29.8258], [2.854019, 5.708009, 37.751906], [2.85402, 5.708017, 45.685377], [5.707993, 2.854003, 29.825797], [5.707994, 2.854011, 37.751903], [5.707995, 2.854019, 45.685374]]}}, "run_times": ["r²SCAN relaxation of a strained layer in the DFT code, 4 runs (20 atoms): 18 to 153 s each on 16 vCPUs (AMD EPYC, Intel Xeon).", "r²SCAN bands and permittivity of a strained layer in the DFT code, 2 runs (20 atoms): 55 to 282 s each on 16 vCPUs (AMD EPYC, Intel Xeon).", "r²SCAN, HSE06, dielectric-dependent hybrid and spin–orbit levels of a strained layer in the DFT code, 2 runs (20 atoms): 91 to 125 s each on 16 vCPUs (AMD EPYC, Intel Xeon).", "r²SCAN relaxation of the superlattice (120 atoms): 554 s on 16 vCPUs (Intel Xeon)."]}